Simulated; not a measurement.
{"formula": "La3CrWO6S3", "space_group": "P6_3/m", "property": "vacancy", "of": {"defect": "S vacancy", "charge": 0}, "method": {"name": "r²SCAN supercell, relaxed in a fixed cell", "program": "dft", "known_error": "In 25 pure metals the vacancy's energy was 0.3 eV from the measured one on average and up to 1.1 eV off, and five vacancies other than O's in compounds with a gap were 0.2 to 1.1 eV too low; no alloy or metallic compound was checked, and of magnetic compounds only two oxides, whose O vacancies were 0.3 and 0.9 eV too high."}, "notes": ["It is in an antiferromagnetic supercell of 84 atoms that repeats every 11.0 Å.", "In the compound the chemical potential of S is at most its element's, and wherever it is lower, the vacancy costs less by as much.", "Only the neutral defect was calculated, though in a crystal with a gap a charged one may cost less.", "The values leave out spin–orbit coupling.", "The remaining notes are on the crystal's structure and ground state.", "r²SCAN can choose the wrong magnetic order, or give one to a crystal that really has none."], "caution": "The crystal's structure or ground state is in some doubt; see the notes after the results.", "values": {"formation_energy_with_its_atom_put_in_its_element_eV": 2.57, "the_same_with_no_atom_moved_eV": 2.85, "element_as": "orthorhombic S₈ (space group Fddd)", "change_of_net_moment_muB": 0.0}, "structure": {"cell": {"a": 9.455, "c": 5.553}, "sites": [["La", "6h", 0.4081, 0.0889, 0.25], ["Cr", "2b", 0, 0, 0], ["W", "2c", "1/3", "2/3", 0.25], ["O", "12i", 0.1631, 0.5284, 0.0265], ["S", "6h", 0.0442, 0.8199, 0.25]], "relaxed_in": "r²SCAN", "starting_structure": "a calculated one from the Materials Project"}, "ground_state": {"method": "r²SCAN", "program": "dft", "energy_above_hull_meV_per_atom": 0, "magnetic_order": "antiferromagnetic"}, "notes_on_the_results": {"notes": ["Relaxing moves the nearest atoms: 2 Cr by 0.02 Å outwards.", "The crystal's gap in r²SCAN is 1.95 eV, and the vacancy leaves 2.0 electrons in it, about 0.7 eV above the valence band.", "A learned potential (PET-OMat) gave DFT its first guess, and found no other low minimum by pushing the atoms around this vacancy.", "The remaining notes are on the crystal's structure and ground state.", "Without a U, the gap in r²SCAN of a compound with moments on an open d shell can be several times too narrow."]}, "run_times": {"this_property": ["The learned potential PET-OMat, relaxations of a supercell with a vacancy (83 atoms, 1 defect position): 49 s on 16 vCPUs (AMD EPYC).", "r²SCAN relaxation in a fixed cell, 2 runs (2×2×2 k-mesh, spin-polarised): 53 s (84 atoms, 5 steps) and 1.7 min (83 atoms, 6 steps) on 16 vCPUs.", "r²SCAN single point, 3 runs (spin-polarised): from 24 s (28 atoms, 81 k-points) to 1.9 min (83 atoms, 3×3×3 k-mesh) on 16 vCPUs, summing to 3.8 min.", "r²SCAN single point (28 atoms, 24 k-points, spin-polarised): 41 s on 4 vCPUs (Intel Xeon).", "Together these used 2.0 vCPU-hours.", "Its runs, timed or not, include those on the perfect crystal, but not any shared ones behind its element's energy."]}}